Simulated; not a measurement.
{"formula": "Ba2MgPt3Sn4", "space_group": "P-4m2", "property": "Mössbauer parameters", "of": {"nucleus": "119Sn"}, "method": {"name": "r²SCAN", "program": "dft", "known_error": "In our tests its isomer shifts missed 27 measured ones by 0.12 mm/s on average, and its splittings were typically a quarter off, and too large for tin(II)."}, "notes": ["The parameters are for atoms at rest. Velocities are for the γ ray of 23.87 keV. The splitting has the sign of eQVzz, for the excited level's tabulated quadrupole moment Q of −132 mb (Stone, IAEA, INDC(NDS)-0833, 2021). A site's number counts its element's sites in the structure's order.", "The isomer shift is against CaSnO₃ or SnO₂, from the density at the nucleus by a straight line that is fitted to the measured shifts of 27 sites. How well it ranks similar crystals hasn't been tested.", "Spin–orbit coupling is left out, which can move the gradients at and beside Pt and Sn. In our tests it moved some heavy elements' by next to nothing, and Bi's in Bi₂Se₃ by over half."], "structure": {"cell": {"a": 4.735, "c": 11.164}, "sites": [["Ba", "2g", 0, 0.5, 0.2519], ["Mg", "1a", 0, 0, 0], ["Pt", "1b", 0.5, 0.5, 0], ["Pt", "2g", 0, 0.5, 0.619], ["Sn", "1c", 0.5, 0.5, 0.5], ["Sn", "1d", 0, 0, 0.5], ["Sn", "2g", 0, 0.5, 0.8627]], "relaxed_in": "r²SCAN", "starting_structure": "a calculated one from the Alexandria database"}, "values": {"sites": {"Sn1": {"isomer_shift_mm_per_s": 1.81, "quadrupole_splitting_mm_per_s": 0.64, "Vzz_1e21_V_per_m2": -7.66, "asymmetry": 0, "Vzz_axis": "along c"}, "Sn2": {"isomer_shift_mm_per_s": 1.79, "quadrupole_splitting_mm_per_s": 0.78, "Vzz_1e21_V_per_m2": -9.42, "asymmetry": 0, "Vzz_axis": "along c"}, "Sn3": {"isomer_shift_mm_per_s": 1.89, "quadrupole_splitting_mm_per_s": 0.77, "Vzz_1e21_V_per_m2": -9.19, "asymmetry": 0.2, "Vzz_axis": "at right angles to c"}}, "mean_isomer_shift_mm_per_s": 1.85}, "ground_state": {"method": "r²SCAN", "program": "dft", "energy_above_hull_meV_per_atom": 55, "magnetic_order": "none"}, "notes_on_the_results": {"notes": ["By Löwdin's projections, Sn1's valence shell holds 1.40 s and 2.65 p electrons, of which the p orbital along the axis of Vzz holds 0.96 electrons, and the two across it 0.84 each on average; Sn2's valence shell holds 1.39 s and 2.64 p electrons, of which the p orbital along the axis of Vzz holds 0.97 electrons, and the two across it 0.83 each on average; Sn3's valence shell holds 1.48 s and 3.14 p electrons, of which the p orbital along the axis of Vzz holds 1.17 electrons, and the two across it 0.99 each on average. These counts move charge from anions to cations, so they compare only between sites with like neighbours, and to about 0.03 electron. In our tests an imbalance of under 0.2 electron followed the gradient poorly. In a few test crystals an s electron was worth about +3.6 mm/s of shift, and a p electron −0.4."]}, "run_times": {"this_property": ["r²SCAN single point with electric field gradients, 2 runs (10 atoms): 8 s (768 k-points) and 35 s (1,620 k-points) on 16 vCPUs.", "r²SCAN single point (10 atoms, 384 k-points): 65 s on 4 vCPUs (Intel Xeon).", "Together these used 16 vCPU-minutes."]}}